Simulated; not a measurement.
{"material": "amorphous Ti₀.₆Ba₀.₄O₁.₆ on 4H-SiC", "family": "amorphous insulators on GaN and silicon carbide", "design": {"channel": "4H-SiC", "host": "Ti", "guest": "Ba", "share": 0.4, "nitrogen": 0}, "what": "band alignment of amorphous Ti₀.₆Ba₀.₄O₁.₆ on 4H-SiC(0001)", "method": "The line-up is the mean of 10 stacks in r²SCAN, and the insulator's edges are the median of 6 vibrating cells in dielectric-dependent PBE0. All were quenched with the learned potential PET-MAD. The channel's edges are HSE06's, with spin–orbit coupling. The code is our DFT code, but for the channel's lattice and spin–orbit shift and the permittivity, which are VASP's. The interfaces are abrupt, with no interlayer. A stack has a gap if r²SCAN gives it over 0.3 eV at its one k-point. The others are averaged in, and the barriers are unsound if they are the majority. The optical permittivity is from r²SCAN in VASP.", "check_against_measurements": {"summary": "Barriers for holes were compared with 18 photoemission values from three groups, mostly of simple oxides on GaN. A change of insulator within one group's values was 0.63 eV off, against 1.03 eV for predicting no change, but among the metal oxides alone it was hardly better than predicting no change. Barriers for electrons failed the same check (1.6 eV off, no better than no change), and oxynitrides, the interface's own dipole and the other properties are unchecked.", "properties": {"barrier for holes": {"bar": "missed, with an error in a change of 0.63 eV, where 0.5 was allowed and predicting no change gives 1.03", "least_change_taken_as_resolved": "0.65 eV"}}, "failed": {"barrier for electrons": "an error in a change of 1.63 eV, against a bar of 0.50 and 1.60 for predicting no change"}}, "known_limit": "Against 12 measured cases on GaN and SiC, ten of this method's conduction edges were within about 0.8 eV, as often high as low. MgO's was about 3 eV too low, and that of an oxide of Al and Ti 1.5 eV too high. So a change in the barrier for electrons between insulators was no better than predicting none.", "caveats": ["By our own rule, a cell is partly crystallised if its cations' strongest Bragg peak is over half a perfect crystal's. Glassy ones have 0.15 to 0.4 of it, and some lie between.", "The hybrid's gaps of these glasses can miss those of real films by about 2 eV either way. Silica's is 9.9 eV against a measured 8.9 (Afanas'ev and Stesmans, 2000), and MgO's barriers on GaN are 2.3 eV for holes and 0.1 for electrons, against a measured 1.2 and 2.8 (Supardan and colleagues, 2019)."], "percent_of_stacks_with_a_gap": 100.0, "channel_gap_ev": 3.137, "values": {"electron_barrier_ev": 0.336, "hole_barrier_ev": 2.238, "insulator_gap_ev": 5.711, "density_g_cm3": 4.185, "optical_permittivity": 3.694}, "standard_errors_of_sampling": {"electron_barrier_ev": 0.129, "hole_barrier_ev": 0.163, "insulator_gap_ev": 0.14, "density_g_cm3": 0.043, "optical_permittivity": 0.064}, "partly_crystallised_but_counted_with_the_rest": {"stacks": "0 of 10", "cells_of_the_glass": "0 of 6"}, "definitions": "The barrier for holes is the channel's valence edge less the insulator's, and that for electrons is the insulator's conduction edge less the channel's. By our own rule, the glass's valence edge passes over one filled level for every 20 anions, which in oxides usually puts it 0.2 to 0.7 eV under the highest, and with nitrogen can put it further. Its conduction edge passes over up to as many empty levels that are spread over fewer than ten atoms.", "run_times": ["r²SCAN and HSE06 on the channel's crystal in our DFT code (8 atoms): 8 s on 16 vCPUs (Intel Xeon).", "melt, quench and vibrations of the glass with PET-MAD, 6 runs (99 atoms): 2,505 to 2,643 s each on 4 vCPUs (AMD EPYC).", "r²SCAN relaxation of the glass in our DFT code, 6 runs (99 atoms): 275 to 1,051 s each on 16 vCPUs (Intel Xeon).", "levels of the glass in our DFT code, once with HSE06 and twice with dielectric-dependent PBE0, 6 runs (99 atoms): 404 to 877 s each on 16 vCPUs (Intel Xeon).", "melt and quench of the insulator on the channel with PET-MAD, 10 runs (271 atoms): 1,144 to 1,421 s each on 16 vCPUs (AMD EPYC).", "r²SCAN relaxation of the stack in our DFT code, 10 runs (367 atoms): 264 to 917 s each on 16 vCPUs (Intel Xeon)."]}